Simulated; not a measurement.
{"formula": "CdO", "space_group": "Fm-3m", "property": "point defect", "of": {"defect": "Nd on Cd's site"}, "method": {"name": "HSE06 supercell at one k-point, with the atoms relaxed from where r²SCAN left them after a search in PBEsol, and corrected for its size, with r²SCAN's changes of energy in a larger supercell of 128 atoms, with the 4f electrons of Nd held in the core, as many as Nd³⁺ has", "program": "VASP 6.6.1, with our DFT code for the band gap and the permittivities, and pydefect 0.10.1 for the correction", "known_error": "This sort of defect wasn't checked systematically, but donors' levels deeper than 0.1 eV were 0.3 eV from measured ones on average, and anion vacancies' 0.5 eV; any level at which the 4f shell of Nd gains or loses an electron is missing, and so is any charge that needs one; those tests had no larger supercell, no relaxation in the hybrid and no host whose gap r²SCAN closes."}, "notes": ["A shallow level's depth isn't the hybrid's own, since the model takes its mass and permittivity from the study in r²SCAN.", "The remaining notes are on the crystal's structure and ground state.", "The gap of an oxide of Zn, Cd, In or tetravalent Sn in r²SCAN is often half the real one."], "caution": "Some of these results are doubtful; see the notes after them.", "structure": {"cell": {"a": 4.706}, "sites": [["Cd", "4a", 0, 0, 0], ["O", "4b", 0.5, 0.5, 0.5]], "relaxed_in": "r²SCAN", "starting_structure": "a measured one from the Crystallography Open Database"}, "values": {"host_band_gap_eV": 0.9, "stable_charges": [1, 0], "transition_levels": [{"charges": "+1/0", "above_valence_band_eV": 0.9, "below_conduction_band_eV": 0.0, "kind": "shallow donor"}]}, "ground_state": {"method": "r²SCAN", "program": "our DFT code", "energy_above_hull_meV_per_atom": 0, "magnetic_order": "none"}, "notes_on_the_results": {"notes": ["Charges from +1 to −1 were calculated, in a supercell of 54 atoms whose images lie 10.0 Å apart. There, at one mean-value k-point, away from Γ, VASP relaxed nine defect structures with PBEsol, and then, with r²SCAN, the best at each charge that the defect held. A relaxation stops, often at its first step in the second functional, once it is predicted to gain under 4 meV more in the first or 8 meV in the second, and that gain is counted. One that runs out of steps may have up to 50 meV left. The size correction (after Kumagai and Oba) uses a static permittivity of 17.4. That permittivity may not be converged.", "VASP then relaxed the perfect cell and two of the defect's structures in HSE06, on the same lattice. The perfect cell's atoms hardly moved. The valence-band top is the perfect cell's highest level, moved by r²SCAN's step from its k-point to the true top, and the gap of 0.9 eV is HSE06's by our DFT code.", "With r²SCAN, VASP also relaxed the states that are stable or nearly so in a larger supercell, of 128 atoms whose images lie 13.3 Å apart, and corrected them likewise. That changed their energies by −0.01 eV at +1. HSE06 wasn't run in that cell, and its energies at those charges are given the same changes.", "As the Fermi level rises through the gap, the defect's charge goes from +1 to 0. (+1/0) is shallow: no deeper state of its electron was found, and a hydrogen-like model with a calculated band mass of 0.15 free-electron masses binds it by under 0.01 eV. No negative state was found to be stable in the gap.", "Counting from the valence-band top, the study from r²SCAN's energies, in the same gap, has (+1/0) shallow, under 0.01 eV from the conduction-band bottom by a hydrogen-like model.", "At a charge of +1, it has 6 O at 2.35 Å, where Cd had 6 O at 2.35 Å.", "In HSE06 some of the charge is in a band at a charge of 0, so that state is left out.", "The defect's own relaxation in HSE06 gained 0.01 eV at +1.", "The 4f electrons of Nd are held in the core, so any band edge, level or trapping that they would bring is left out. At a charge of −1 the extra electrons spread widely from each of the search's usual starting structures that settled in PBEsol, whose conduction band lies too low. So three distorted starting structures were relaxed again at a k-point where that band lies 1.19 eV higher. None gave a settled structure with those electrons localised in the gap. A DX centre isn't ruled out.", "These further numbers aren't settled. A state at a charge of 0 isn't counted, since some of the charge is in a band. If it is counted, then by HSE06's own states, at +1 and 0, (+1/0) lies 1.35 eV inside the conduction band. The energy of so spread an electron depends on the cell. At its one k-point, the perfect crystal's lowest empty level lies 1.58 eV above the conduction-band bottom, and the electron gains up to 0.19 eV by exchange with itself.", "With so narrow a gap in r²SCAN the bands are far from parabolic, so the band mass is rough, and so is a shallow level's depth. Only the nearest neighbours are listed, so longer bonds may be left out.", "The remaining notes are on the crystal's structure and ground state.", "Learned potentials relaxed some other structures of this formula and put them higher, and DFT didn't calculate them, so one may still be lower."]}, "run_times": {"this_property": ["Our DFT code, r²SCAN single point, 2 runs (2 atoms): 4 s (7×7×7 k-mesh) and 4 s (11×11×11 k-mesh) on 4 vCPUs (AMD EPYC).", "Our DFT code, r²SCAN single point with band energies, 3 runs (2 atoms): from 6 s (10×10×10 k-mesh, bands at 5 k-points) to 7 s (10×10×10 k-mesh, bands at 146 k-points) on 4 vCPUs (Intel Xeon), summing to 19 s.", "Our DFT code, HSE06 single point (2 atoms, 8×8×8 k-mesh): 4 s on 16 vCPUs (AMD EPYC).", "Our DFT code, r²SCAN DFPT Γ-point phonons, permittivity and Born charges with their ground state (2 atoms, 10×10×10 k-mesh, further k-points of its own for the field's response): 27 s on 4 vCPUs (Intel Xeon).", "pydefect, finite-size charge corrections, 10 runs: 2 to 3 s each on 4 vCPUs, summing to 21 s.", "Its runs, timed or not, include those on the perfect crystal, and the semilocal search for the defect's structures."]}}